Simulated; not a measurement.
{"formula": "La3Pd4P4", "space_group": "Immm", "property": "optical response and colour of a metal", "method": {"name": "r²SCAN", "program": "dft", "known_error": "In our tests on 21 metals, its reflectance near 633 nm missed the measured one by 4 percentage points in the median, but by 19 to 28 in copper, TiN and AuAl₂, and in an earlier test by 38 in VN."}, "notes": ["The spectrum is that of independent particles, without local fields or spin–orbit coupling. The free electrons' damping isn't calculated, but taken as 0.1 eV. The transitions between bands are smeared by 0.1 eV, and their lifetimes, which would smooth peaks and dips, are left out.", "A reflectance is a flat surface's at normal incidence, and the colour is that of its mirror reflection in daylight. They and ε are means over polarisations. The film is free-standing and has that mean ε, and the sunlight is AM1.5G. The sphere is far smaller than the wavelength, and a value for a range is a mean over photon energy. The dip is the lowest clear local minimum from 390 to 750 nm, and its place is only rough.", "r²SCAN misplaces the f levels of La, so the transitions from or to them are unreliable.", "The lowest plasmon is taken as the first energy at which ε₁ rises through zero with an ε₂ under 2, or under 5 if that zero is sharp. The strongest peak of energy loss can lie far higher. Over 8 eV ε₁ often grazes zero, so the plasmon can be many eV wide, and another zero could have counted. Its energy hasn't been tested against measurement."], "values": {"unscreened_plasma_energy_of_free_electrons_eV": 2.48, "least_unscreened_plasma_energy_over_polarisations_eV": 1.13, "polarisation_of_plasmon_and_onset": "along a", "lowest_plasmon_eV": 13.43, "interband_onset_eV": null, "reflectance_percent": {"450 nm": 39, "550 nm": 43, "633 nm": 44, "650 nm": 44}, "permittivity_at_633_nm": {"ε1": 4.2, "ε2": 14}, "dip_in_reflectance": {"wavelength_nm": 480, "reflectance_percent": 37}, "interband_ε2": {"0.5 eV": 29, "0.75 eV": 28, "1 eV": 25, "1.25 eV": 19, "1.5 eV": 13, "2 eV": 14, "3 eV": 11, "5 eV": 8.0}, "colour_CIELAB": {"L*": 71, "a*": 1, "b*": 5, "C*": 5}, "sunlight_absorbed_by_an_opaque_piece_percent": 55, "daylight_through_a_10_nm_film_percent": 35, "width_of_hyperbolic_range_eV": 0.26, "absorption_of_a_small_sphere_in_water_um2_per_um3": {"400 to 700 nm": 14, "700 to 1350 nm": 7.0}, "mean_interband_ε2_from_800_to_2500_nm": 23}, "structure": {"cell": {"a": 4.201, "b": 4.19, "c": 24.479}, "sites": [["La", "2a", 0, 0, 0], ["La", "4j", 0.5, 0, 0.3504], ["Pd", "4i", 0, 0, 0.2506], ["Pd", "4j", 0.5, 0, 0.0949], ["P", "4i", 0, 0, 0.4528], ["P", "4j", 0.5, 0, 0.1929]], "relaxed_in": "r²SCAN", "starting_structure": "a calculated one from the Alexandria database"}, "ground_state": {"method": "r²SCAN", "program": "dft", "energy_above_hull_meV_per_atom": 39, "magnetic_order": "none"}, "notes_on_the_results": {"notes": ["The DFT code found the electrons' ground state again for the spectrum, with its own PAW datasets, at the structure that an earlier build had relaxed. The spectrum's ε₁ includes, at each photon energy, the part from the empty bands above those that are summed, and from the atoms' cores where their datasets allow that.", "The free electrons' plasma energy is 2.48 eV (3.0 along a, 2.9 along b and 1.1 along c). The plasmon is given for light polarised along a, where the crystal conducts best. That polarisation's ε₁ first rises through zero at 0.89 eV, but with an ε₂ of 12 that is too damped to count as a plasmon. The lowest zero that is sharp, or has little loss, is the plasmon at 13.43 eV.", "For light polarised along a, the ε₂ of the transitions between bands is already over 1 at 0.3 eV, the lowest energy that is looked at, so no onset is given. A clear window, in which it stays under 1 just above the plasmon, is looked for only where the plasmon lies under 5 eV.", "At 633 nm, by axis, ε is 8.0 + 7.7i along a, 7.7 + 14i along b and −3.0 + 21i along c. Depending on the polarisation, it reflects 32% along a, 43% along b and 57% along c, a contrast of 25 points.", "Between 0.5 and 5 eV, a small sphere of it in water absorbs with its most prominent peak at 1.40 eV, where its cross-section for each volume is 8.8 μm² per μm³ and ε is 1.7 + 7.6i for the polarisation that absorbs most. By 5 eV that cross-section has risen further, to 46. The sphere's plasmon needs ε₁ near −3.5 and a small ε₂.", "From 0.3 eV, the lowest energy that is looked at, to 0.56 eV the crystal is hyperbolic: ε₁ is negative for one polarisation and positive for another, and in both larger in size than ε₂. The loss matters least at 0.48 eV, where ε is −40 + 27i along a, −18 + 38i along b and 57 + 38i along c. Its upper end is set by the positive ε₁, and just beyond it ε is 51 + 51i along c."]}, "run_times": {"this_property": ["r²SCAN single point with independent-particle optics (11 atoms, 288 k-points, 120 empty bands, k·p interpolation between the k-points): 81 s on 16 vCPUs (Intel Xeon)."]}}